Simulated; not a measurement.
{"formula": "NbNiSe3", "space_group": "P2_1/m", "property": "relaxed structure and formation energy", "method": {"name": "r²SCAN+rVV10", "program": "dft", "known_error": "On layered crystals in our tests, it missed measured formation enthalpies by 0.08 eV per atom and volumes by 1.9% on average. Its competing phases and elements may have used any of our builds. Put on one zero, their energies agreed within 0.13 meV per atom in nine of ten, but about one magnetic run in fifty ended in another state."}, "notes": ["A learned potential took the relaxation's first steps, and DFT finished it. No distortion of lower symmetry was looked for, except any that an order of spins or orbitals brings, so the crystal may be unstable against one.", "The hull is built from a list of measured and predicted phases of these elements, in the same method. Most of those were relaxed by a learned potential and then loosely by DFT, which in a few left the potential's cell as it was.", "In our tests the cohesive energies of 22 transition metals missed by 0.4 eV per atom on average, and a compound carries its elements' errors in proportion.", "The states at the Fermi level are averaged over about 0.1 eV.", "A label such as Se1 counts that element's sites, in the structure's order.", "The formation energy is relative to ferromagnetic fcc Ni, bcc Nb and trigonal Se.", "Our list of phases has no other structure of this formula, so none was compared."], "structure": {"cell": {"a": 6.043, "b": 3.476, "c": 10.323, "beta": 98.47}, "sites": [["Ni", "2e", 0.178, 0.25, 0.2603], ["Nb", "2e", 0.5066, 0.25, 0.8096], ["Se", "2e", 0.2608, 0.25, 0.0439], ["Se", "2e", 0.682, 0.25, 0.6083], ["Se", "2e", 0.7981, 0.25, 0.2708]], "relaxed_in": "r²SCAN+rVV10", "before_relaxation": {"source": "a calculated one from the Alexandria database", "space_group": "P2_1/m", "cell": {"a": 6.17, "b": 3.492, "c": 10.812, "beta": 98.99}, "sites": [["Ni", "2e", 0.184, 0.25, 0.2575], ["Nb", "2e", 0.4994, 0.25, 0.8076], ["Se", "2e", 0.2737, 0.25, 0.0496], ["Se", "2e", 0.6712, 0.25, 0.6143], ["Se", "2e", 0.806, 0.25, 0.2623]]}}, "values": {"formation_energy_eV_per_atom": -0.659, "energy_above_hull_meV_per_atom": 113, "cohesive_energy_eV_per_atom": 4.62, "band_gap_eV": 0.0, "states_at_fermi_level_per_eV_per_atom": 0.43, "unenhanced_sommerfeld_coefficient_mJ_per_K2_per_mol_of_atoms": 1.02, "density_g_per_cm3": 6.02, "volume_Å3_per_atom": 21.44, "magnetic_order": "none", "dimensions_of_bonding": 2, "is_polar": false, "nearest_neighbours_Å": {"Ni–Se": 2.29, "Nb–Se": 2.47}, "neighbours": {"Ni": "4 Se (2 at 2.29, 1 at 2.31 and 1 at 2.36 Å) and 2 Nb at 2.75 Å [NiSe₄ tetrahedron, angles 99 to 117°]", "Nb": "6 Se (1 at 2.47, 4 at 2.58 and 1 at 3.02 Å) and 2 Ni at 2.75 Å [NbSe₆ octahedron, uneven bonds, angles 80 to 103°]", "Se1": "1 Ni at 2.36 Å and 3 Nb (2 at 2.58 and 1 at 3.02 Å)", "Se2": "2 Ni at 2.29 Å and 1 Nb at 2.47 Å", "Se3": "1 Ni at 2.31 Å and 2 Nb at 2.58 Å"}, "shortest_distances_of_other_pairs_Å": {"Ni–Ni": 3.48, "Nb–Nb": 3.48}, "lowest_mixture_of_other_formulas": [{"formula": "NiNb4Se8", "space_group": "P6_3/mmc", "share_of_atoms": 0.433, "formation_energy_eV_per_atom": -0.969, "structure_is_from": "the Materials Project"}, {"formula": "Nb2Ni3Se8", "space_group": "Pbam", "share_of_atoms": 0.433, "formation_energy_eV_per_atom": -0.701, "structure_is_by_analogy": true}, {"formula": "NiSe", "space_group": "P6_3/mmc", "share_of_atoms": 0.133, "formation_energy_eV_per_atom": -0.36, "structure_is_from": "the Materials Project"}], "energy_above_that_mixture_meV_per_atom": 113}, "notes_on_the_results": {"notes": ["Through its 4 Se, Ni shares edges with 2 Nb, and corners with 2 Ni (Ni–Se–Ni 99°) and 3 Nb. Through its 6 Se, Nb shares edges with 2 Ni and 4 Nb, and corners with 3 Ni.", "The strongest bonds, judged by their lengths, form layers, and the shortest contact between those is Se–Se at 3.38 Å.", "No lower state came from starting with parallel or opposed spins. The first, coarse run had moments, which died in the relaxation."]}, "run_times": {"relaxation_and_ground_state": ["The learned potential PET-OMat, first guess at the structure, which DFT may not use (10 atoms): 9 s on 4 vCPUs (Intel Xeon).", "r²SCAN+rVV10 single point, 5 runs (10 atoms): from 14 s (160 k-points, light settings) to 19 s (150 k-points, light settings) on 4 vCPUs (Intel Xeon), summing to 80 s.", "r²SCAN+rVV10 single point, 8 runs (spin-polarised, light settings): from 7 s (10 atoms, 150 k-points) to 80 s (20 atoms, 80 k-points) on 16 vCPUs (Intel Xeon), summing to 4.0 min.", "r²SCAN+rVV10 relaxation, 3 runs (10 atoms): from 24 s (392 k-points, 4 steps) to 64 s (180 k-points, spin-polarised, 9 steps) on 16 vCPUs (Intel Xeon), summing to 2.1 min.", "r²SCAN+rVV10 single point with band energies (10 atoms, 210 k-points, bands at 308 k-points): 20 s on 16 vCPUs (Intel Xeon).", "Together these used 1.8 vCPU-hours."]}}